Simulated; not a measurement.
{"formula": "P2Se5", "space_group": "P2_1/c", "property": "relaxed structure and ground state", "method": {"name": "SCAN", "program": "VASP 6.6.1", "in_general": "The crystal is relaxed with density functional theory in VASP, a plane-wave PAW code, using SCAN, a meta-GGA functional, with spin. DFT starts from a learned potential's guess (PET-MAD or PET-OMat) where that lies near the starting structure, and from the starting structure too where the guess goes far. A few collinear magnetic orders are tried wherever a moment survives, and the relaxation keeps the starting symmetry unless such an order lowers it. All this is at 0 K, for perfectly ordered crystals, without zero-point energy, spin–orbit coupling, a Hubbard U or long-range dispersion forces. VASP gives the energies, forces and stresses, and our own optimiser moves the atoms and the cell, with the stress corrected for the finite cutoff."}, "values": {"volume_Å3_per_atom": 28.36, "density_g_per_cm3": 3.82, "formation_energy_eV_per_atom": -0.028, "band_gap_eV": 1.55, "least_direct_gap_eV": 1.55, "magnetic_order": "none"}, "structure": {"cell": {"a": 7.007, "b": 20.972, "c": 5.92, "beta": 114.1}, "sites": [["P", "4e", 0.2198, 0.0479, 0.298], ["P", "4e", 0.2259, 0.1661, 0.6873], ["Se", "4e", 0.0567, 0.6898, 0.1598], ["Se", "4e", 0.0662, 0.6039, 0.4345], ["Se", "4e", 0.2258, 0.0583, 0.6797], ["Se", "4e", 0.4944, 0.6889, 0.8925], ["Se", "4e", 0.4952, 0.6034, 0.1656]], "relaxed_in": "SCAN", "starting_structure": "a measured one from the Crystallography Open Database", "before_relaxation": {"space_group": "P2_1/c", "cell": {"a": 6.944, "b": 20.42, "c": 5.836, "beta": 114.15}, "sites": [["P", "4e", 0.2165, 0.0462, 0.2966], ["P", "4e", 0.2263, 0.1668, 0.6957], ["Se", "4e", 0.0584, 0.6918, 0.1571], ["Se", "4e", 0.0705, 0.6048, 0.4359], ["Se", "4e", 0.2267, 0.0569, 0.6822], ["Se", "4e", 0.495, 0.6908, 0.8925], ["Se", "4e", 0.4959, 0.6034, 0.1653]]}}, "measured": ["Measured at 295 K: a = 6.944 Å, b = 20.420 Å, c = 5.836 Å and β = 114.15° (Blachnik et al., Acta Crystallographica C, 1994; COD 2009739). The relaxed volume is 5.2% larger. In the measured cell, the relaxed fractional coordinates put every atom within 0.05 Å of its measured place."], "notes_on_the_results": {"notes": ["Relaxed P₂Se₅: space group P2_1/c, 28 atoms in the primitive cell, 28.36 Å³ per atom, 3.82 g/cm³", "Neighbours: P1 and P2 have 3 Se at 2.24 to 2.26 Å. Se1, Se2, Se4 and Se5 have 1 P at 2.24 to 2.25 Å and 1 Se at 2.41 Å (P–Se–Se 102 to 103°). Se3 has 2 P at 2.25 and 2.26 Å (97° apart).", "The strongest bonds, judged by their lengths, form separate P₂Se₅ groups, and the shortest contact between those is Se–Se at 3.55 Å.", "Formation energy: −0.028 eV per atom, from black P (space group Cmce; measured enthalpies usually start from red P or else from white P, which lies higher) and trigonal Se (space group P3_121).", "Magnetism: no moments survive from a start with parallel spins.", "Band gap (SCAN): 1.55 eV, direct, at a point near k = (0.07, 0, −0.46). Here k is in the reciprocal axes of the conventional cell."]}, "run_times": {"this_calculation": ["VASP, SCAN single point (28 atoms, 9 k-points, spin-polarised, light settings): 5.1 min on 4 vCPUs (AMD EPYC).", "The learned potential PET-OMat, finite-difference Hessian to precondition DFT's relaxation, 2 runs (28 atoms): 10 to 13 s each on 4 vCPUs (AMD EPYC).", "VASP, SCAN relaxation, 2 runs (28 atoms): 7.6 min (30 k-points, 3 steps) and 15 min (9 k-points, 8 steps) on 16 vCPUs (Intel Xeon).", "VASP, SCAN single point with band energies (28 atoms, 16 k-points, bands at 112 k-points): 24 min on 16 vCPUs (Intel Xeon).", "Together these used 13 vCPU-hours."]}}